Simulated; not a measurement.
{"formula": "Sm3Cu3Sb4", "space_group": "I-43d", "property": "lattice thermal conductivity", "of": {"temperature_K": 600}, "method": {"name": "the phonons' Boltzmann equation with three-phonon, four-phonon and isotope scattering, and wave-like tunnelling between branches, on forces from r²SCAN", "program": "Our DFT code, phono3py 4.13 and FourPhonon 1.3, with our own scripts for the force constants", "known_error": "In our test of r²SCAN near 300 K on 44 crystals that are bonded in three dimensions, it lay typically 13% above single crystals' measured values and 50% above polycrystals', and one in ten was off by a factor of 2."}, "notes": ["The crystal is taken as perfectly ordered, and any mixing of its elements on one kind of site, as in a solid solution, would usually lower the conductivity, and greatly if their masses differ widely.", "The conductivity is a mean over directions, for the perfect lattice as it is at 0 K, whether or not that survives to this temperature.", "The force constants were fitted to the forces in 50 randomly displaced supercells, with Born charges found by perturbation theory in our DFT code with r²SCAN.", "The strongest bonds set the cubic forces' share, which says little of a loosely held atom.", "The carriers' medians are weighted by the heat that each mode carries, and that of the free path needn't be the product of the other two. These medians follow whichever modes still carry the heat, so more scattering can raise them.", "Branches are counted from the lowest at each wavevector.", "The phonons' mesh has 343 wavevectors, and a listed mode's share of the heat is that of all its equivalent wavevectors together. The modes nearest Γ also stand for the longer waves that the mesh misses, so their shares, and those of the lowest frequencies, depend on the mesh.", "Tunnelling between branches is in the conductivity, and is left out of the shares of the heat and of the medians.", "The 4f levels of Sm, which scatter phonons and hold heat in a real crystal, are left out.", "Wavevectors q are in the reciprocal axes of the conventional cell.", "Our tests of these vibrations against measurement had no crystal with a partly filled 4f shell in the core.", "The values leave out spin–orbit coupling.", "The remaining notes are on the crystal's structure and ground state.", "Sm is calculated as trivalent, with its 4f electrons held in the core, so their moment and levels are left out. Its PAW file is pslibrary's, regenerated with an added f projector that was set by agreement with VASP.", "Sm's empty 4f level may really lie below the conduction band, and narrow the gap.", "With spin–orbit coupling a gap in r²SCAN is usually too narrow, so it needn't be nearer the real one than the gap without.", "The ground state's values with spin–orbit coupling are our DFT code's without it, plus the changes that VASP finds in r²SCAN, since our DFT code can't add it with our PAW files that hold 4f electrons in the core."], "caution": "The crystal's structure or ground state is in some doubt; see the notes after the results.", "structure": {"cell": {"a": 9.663}, "sites": [["Sm", "12a", 0.375, 0, 0.25], ["Cu", "12b", 0.875, 0, 0.25], ["Sb", "16c", 0.0786, 0.0786, 0.0786]], "relaxed_in": "r²SCAN", "starting_structure": "a calculated one from the Materials Project"}, "values": {"conductivity_W_per_m_K": 1.2, "isotopically_pure_conductivity_W_per_m_K": 1.3, "conductivity_in_100_nm_grains_W_per_m_K": 1.0, "frequency_below_which_heat_is_carried_in_100_nm_grains_cm-1": {"50%": 49, "90%": 123}, "percent_of_heat_by_the_lowest_three_branches_in_100_nm_grains": 69, "lattice_thermal_diffusivity_mm2_per_s": 0.67, "isochoric_heat_capacity_MJ_per_m3_K": 1.82, "heat_carriers": {"median_free_path_nm": 16, "median_speed_km_per_s": 2.3, "median_lifetime_ps": 5.5, "percent_of_heat_capacity_that_carries_half_the_heat": 0.73}, "frequency_below_which_heat_is_carried_cm-1": {"50%": 41, "90%": 116}, "percent_of_heat_by_frequency_cm-1": {"0 to 20": 13, "20 to 40": 32, "40 to 60": 26, "60 to 80": 8, "80 to 100": 5, "100 to 120": 6, "120 to 140": 7, "over 140": 2}, "percent_of_heat_by_branch": {"1": 27, "2": 17, "3": 31, "4": 2, "5": 1, "6": 1, "7 to 60": 22}, "modes_that_carry_the_most_heat": [{"branch": 3, "at": "q = (1/7, 1/7, 0)", "equivalent_wavevectors": 12, "frequency_cm-1": 30, "speed_km_per_s": 4.1, "lifetime_ps": 15, "percent_of_heat": 14.8}, {"branch": 1, "at": "q = (1/7, 1/7, 0)", "equivalent_wavevectors": 12, "frequency_cm-1": 18, "speed_km_per_s": 2.5, "lifetime_ps": 33, "percent_of_heat": 11.6}, {"branch": 3, "at": "q = (2/7, 1/7, 1/7)", "equivalent_wavevectors": 24, "frequency_cm-1": 50, "speed_km_per_s": 3.8, "lifetime_ps": 5.6, "percent_of_heat": 6.9}, {"branch": 2, "at": "q = (2/7, 1/7, 1/7)", "equivalent_wavevectors": 24, "frequency_cm-1": 30, "speed_km_per_s": 2.3, "lifetime_ps": 10, "percent_of_heat": 4.5}, {"branch": 1, "at": "q = (2/7, 1/7, 1/7)", "equivalent_wavevectors": 24, "frequency_cm-1": 30, "speed_km_per_s": 2.3, "lifetime_ps": 8.9, "percent_of_heat": 3.9}, {"branch": 3, "at": "q = (2/7, 0, 0)", "equivalent_wavevectors": 6, "frequency_cm-1": 41, "speed_km_per_s": 4.0, "lifetime_ps": 8.8, "percent_of_heat": 3.4}, {"branch": 3, "at": "q = (3/7, 1/7, 0)", "equivalent_wavevectors": 24, "frequency_cm-1": 62, "speed_km_per_s": 3.0, "lifetime_ps": 4.0, "percent_of_heat": 2.8}, {"branch": 2, "at": "q = (3/7, 2/7, 1/7)", "equivalent_wavevectors": 48, "frequency_cm-1": 44, "speed_km_per_s": 2.0, "lifetime_ps": 4.4, "percent_of_heat": 2.5}], "heat_capacity_weighted_anharmonic_linewidth_percent_of_frequency": 2.6, "cubic_forces_at_classical_thermal_displacements_percent_of_harmonic": 24, "four_phonon_percent_of_heat_carrying_phonons_scattering": 8, "tunnelling_percent_of_conductivity": 18}, "ground_state": {"method": "r²SCAN", "program": "our DFT code", "energy_above_hull_meV_per_atom": 0, "magnetic_order_without_4f_moments": "none"}, "notes_on_the_results": {"notes": ["The conductivity would be 8% higher without four-phonon scattering, and unchanged in the relaxation-time approximation.", "Our own correction for the longest sound waves, which phono3py's mesh samples poorly, gives 13% of the conductivity.", "The grains' walls are taken to scatter every phonon. The conductivity in grains includes 0.22 W/(m K) of tunnelling, which was calculated again with the walls' scattering added to the modes' widths.", "Tunnelling isn't calculated again for the mean values without four-phonon scattering and with one isotope of each element, but is held at 0.22 W/(m K).", "By the fitted force constants, the lowest optical mode at Γ is 68 cm⁻¹, with 74% of its kinetic energy on Sm and 18% on Sb; and the lowest mode of the waves that double the cell, at N, is 54 cm⁻¹, moving the atoms mostly across the wavevector, with 51% of its kinetic energy on Sm, 32% on Sb and 16% on Cu. A mode can be low because its atoms are heavy, so these shares needn't show which atom is held most loosely.", "A separate calculation of its harmonic spectrum, by frozen waves, found no imaginary mode at its own wavevectors.", "The remaining notes are on the crystal's structure and ground state.", "The ground state's band edges weren't searched for again with spin–orbit coupling, so its gap with that may be too wide.", "Without spin–orbit coupling, a narrow gap in r²SCAN of a compound of Sb, Te, Hg or Tl can be too wide as well as too narrow."]}, "run_times": {"this_property": ["Drawing of randomly displaced supercells: 1 s on 4 vCPUs (AMD EPYC).", "Our DFT code, r²SCAN single point, 54 runs: from 24 s (60 atoms, 12 k-points) to 12 min (100 atoms, 36 k-points) on 16 vCPUs, summing to 1.8 h.", "Our DFT code, r²SCAN DFPT permittivity and Born charges with their ground state (20 atoms, 5×5×5 k-mesh, 10×10×10 k-mesh for the field's response in a reduced basis): 4.9 min on 16 vCPUs (AMD EPYC).", "phono3py and FourPhonon, phonon Boltzmann transport with three-phonon scattering and randomly sampled four-phonon processes, after a fit of force constants to given forces (20 atoms, 343 three-phonon q-points): 74 s on 16 vCPUs (AMD EPYC).", "Together these used 30 vCPU-hours."]}}